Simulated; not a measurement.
{"formula": "La10Sn3Sb3", "space_group": "P-62m", "property": "a calculation that gave no result", "of": {"calculation": "magnetocrystalline anisotropy", "settings": {"functional": "r2SCAN", "self-consistent": false}}, "method": {"name": "magnetocrystalline anisotropy, for the crystal as relaxed in r²SCAN", "program": "dft"}, "notes": ["The remaining notes are on the crystal's structure and ground state.", "r²SCAN can give a metal moments that are too large, or that the real one lacks, and can choose the wrong order."], "structure": {"cell": {"a": 9.622, "c": 6.791}, "sites": [["La", "3f", 0.259, 0, 0], ["La", "3g", 0.74, 0, 0.5], ["La", "4h", "1/3", "2/3", 0.2485], ["Sn", "3f", 0.6158, 0, 0], ["Sb", "3g", 0.3821, 0, 0.5]], "relaxed_in": "r²SCAN", "starting_structure": "a calculated one from the Alexandria database"}, "ground_state": {"method": "r²SCAN", "program": "dft", "energy_above_hull_meV_per_atom": 8, "magnetic_order": "ferromagnetic"}, "notes_on_the_results": {"notes": ["The anisotropy is not settled, since the spins' response to spin–orbit coupling could not be solved."]}, "run_times": {"this_calculation": ["r²SCAN single point with force-theorem magnetic anisotropy, stopped by an error (16 atoms, 96 k-points, spin-polarised): 7.0 min on 16 vCPUs (AMD EPYC)."]}}